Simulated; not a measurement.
{"property": "how strain changes a point defect's energies", "host": "hcp Ti", "formula": "Ti", "defect": "Nb on a site of Ti", "symbol": "Nb_Ti", "method": "Plane-wave PAW DFT, in a supercell of 96 sites with 6×6×4 k-points, Methfessel–Paxton smearing of 0.2 eV and the defect's own symmetry, at 0 K and without vibrations, dispersion or spin–orbit coupling. It started on that site and was rattled and relaxed, and no other site was searched. PBEsol relaxed the atoms to 0.005 eV/Å without strain, and to 0.01 at each strain of the series. r²SCAN and RPBE each moved the atoms again, without strain. Each method has its own lattice and elastic constants, and its cutoff's middle is 390 eV in PBEsol, 450 eV in r²SCAN and 390 eV in RPBE. Each relaxed cell was searched for lower electronic states of that symmetry. A strained one starts from the unstrained structure and magnetic order, so another form may come lower under strain. Dipoles come from the stress less the perfect supercell's, averaged over the defect's own symmetry.", "known_error": "On about 4×4×4 k-points the main method (PBEsol, or RPBE in Fe, Co and Ni) missed 63 measured volumes of solutes and vacancies in elemental metals by just over 25% of their mean size on average, with every clear sign right, which narrowly fails a mark that was set beforehand. It was worst in iron and for both vacancies that were checked, whose contractions came out about twice the measured ones. No compound was checked. The series' departures from straight lines depend on the k-mesh, and are unsure.", "definitions": "Strain and stress are positive in tension. The conventional cell's a lies along x and its b in the plane of x and y, and tensors are listed as xx, yy, zz, yz, xz and xy. The elastic dipole is minus the formation energy's slope in the strain, with the atoms' chemical potentials fixed. The relaxation volume is that energy's slope in the pressure, where 1 Å³ is 6.24 meV/GPa. It's the crystal's change of volume at a fixed number of sites. An atom's listed neighbours are only its nearest, and may leave out bonds that are over about a tenth longer. Under biaxial strain the crystal is a film on the named plane with a free face, and under uniaxial stress a bar along the named direction with free sides, both by linear elasticity.", "notes": ["In this host the slopes under biaxial strain or uniaxial stress may depend on the k-mesh. In three of eight repeats on a finer k-mesh in non-cubic metals, a single defect's slope under biaxial strain or uniaxial stress moved by 12 to 17%, while its volume held."], "host_crystal": {"space_group": "P6_3/mmc", "a_b_c_Å": {"PBEsol": [2.901, 2.901, 4.589], "r²SCAN": [2.935, 2.935, 4.637], "RPBE": [2.967, 2.967, 4.695]}, "volume_per_atom_Å3": {"PBEsol": 16.72, "r²SCAN": 17.3, "RPBE": 17.89}, "bulk_modulus_GPa": {"PBEsol": 120, "r²SCAN": 118, "RPBE": 106}, "elastic_constants_in_PBEsol_GPa": {"C11": 178, "C12": 95, "C13": 82, "C33": 201, "C44": 41, "C66": 41}}, "structure_in_PBEsol": {"point_group_within_0.04_Å": "-6m2", "in_words": "One Nb has 12 Ti at 2.86 to 2.90 Å, and lies on a site of Ti, which in the perfect crystal has 12 neighbours at a mean 2.87 Å.", "nearest_atoms_Å": ["Nb 0.00 0.00 0.00", "Ti 1.45 -0.84 2.32", "Ti 1.45 -0.84 -2.32", "Ti 0.00 1.68 2.32", "Ti -1.45 -0.84 2.32", "Ti 0.00 1.68 -2.32", "Ti -1.45 -0.84 -2.32", "Ti -1.45 2.52 0.00", "Ti -2.90 -0.01 0.00", "Ti 1.46 -2.51 0.00", "Ti 2.90 -0.01 0.00", "Ti -1.46 -2.51 0.00", "Ti 1.45 2.52 0.00"]}, "elastic_dipole_eV": {"PBEsol": [0.5, 0.5, 2.1, 0.0, 0.0, 0.0], "r²SCAN": [0.4, 0.4, 1.9, 0.0, 0.0, 0.0], "RPBE": [0.3, 0.3, 1.6, 0.0, 0.0, 0.0]}, "relaxation_volume_Å3": {"PBEsol": 1.3, "r²SCAN": 1.2, "RPBE": 1.1}, "slopes_of_the_formation_energy": {"meV_per_%_of_biaxial_strain": {"(0 0 1)": {"PBEsol": 7, "r²SCAN": 6, "RPBE": 7}}, "meV_per_%_of_strain_under_uniaxial_stress": {"[1 0 0]": {"PBEsol": 2, "r²SCAN": 2, "RPBE": 2}}}, "agreement_of_the_methods": "Each of the defect's volumes and slopes has 3 methods. Of the 1 that aren't close to zero, they agree on every sign, and their range is a median 19% of the largest size.", "series_in_PBEsol": {"hydrostatic_pressure": {"volume_change_%": [-1.5, 0.0, 1.5], "pressure_GPa": [1.85, 0.0, -1.74], "defect": {"change_in_formation_energy_meV": [16, 0, -14], "mean_distance_from_Nb_to_its_12_nearest_Ti_Å": [2.869, 2.883, 2.897]}}, "biaxial_strain_on_(0 0 1)": {"strain_%": [-2.0, -1.0, 0.0, 1.0, 2.0], "stress_GPa": [-4.26, -2.1, 0.0, 2.02, 3.93], "volume_change_per_unit_strain": 1.18, "defect": {"change_in_formation_energy_meV": [-19, -8, 0, 6, 10], "mean_distance_from_Nb_to_its_12_nearest_Ti_Å": [2.861, 2.872, 2.883, 2.895, 2.907]}}, "uniaxial_stress_along_[1 0 0]": {"strain_%": [-1.0, 0.0, 1.0], "stress_GPa": [-1.24, 0.0, 1.11], "volume_change_per_unit_strain": 0.34, "defect": {"change_in_formation_energy_meV": [-10, 0, -7], "mean_distance_from_Nb_to_its_12_nearest_Ti_Å": [2.881, 2.883, 2.888]}}}, "run_times": ["PBEsol relaxation, in the DFT code (96 atoms): 62 s on 32 vCPUs (AMD EPYC 9755).", "PBEsol relaxation and search for lower states of the perfect supercell, in the DFT code (96 atoms): 93 s on 32 vCPUs (AMD EPYC).", "PBEsol relaxation and search for lower states, in the DFT code (96 atoms): 245 s on 32 vCPUs (Intel Xeon).", "PBEsol relaxations and searches for lower states under strain of the perfect supercell, in the DFT code, 3 runs (96 atoms): 123 to 207 s each on 32 vCPUs (AMD EPYC).", "PBEsol relaxations and searches for lower states under strain, in the DFT code, 3 runs (96 atoms): 520 to 1,798 s each on 32 vCPUs (AMD EPYC, Intel Xeon).", "r²SCAN relaxation and search for lower states of the perfect supercell, in the DFT code (96 atoms): 90 s on 32 vCPUs (AMD EPYC).", "r²SCAN relaxation and search for lower states, in the DFT code (96 atoms): 759 s on 32 vCPUs (Intel Xeon).", "RPBE relaxation and search for lower states of the perfect supercell, in the DFT code (96 atoms): 54 s on 32 vCPUs (AMD EPYC).", "RPBE relaxation and search for lower states, in the DFT code (96 atoms): 495 s on 32 vCPUs (AMD EPYC 9755)."]}